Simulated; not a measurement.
{"formula": "Mn2PdCuSb2", "space_group": "R3m", "property": "orbital make-up of the electronic states", "method": {"name": "r²SCAN, with Löwdin's projections of the states", "program": "our DFT code", "known_error": "In our tests on 61 crystals, our DFT code and VASP agreed within 0.05 eV on a centre and 1 point on a share nine times in ten, but another choice of orbitals often changes a share by 10 to 60% of itself, and typically moves a centre by 0.1 eV, or by 0.3 for an early metal's d and 0.7 for a metal's p."}, "notes": ["Our DFT code projects the states on free atoms' orbitals, made orthogonal by Löwdin's method, and our own script averages over energy, so counts and shares are approximate.", "A shell's centre is the mean energy of the middle 80% of its filled states, over all its element's atoms, and its marks are the means around their 10% and 90% points. Its count includes its share of the bonds, so a formally empty shell has one too.", "Energies are from the Fermi level, and states are counted down to −12 eV, or −17 for Sb 5s and Sb 5p. A shell may have gaps between its marks, so its centre is a mean and needn't be a level. Weight in a distant band can pull a mark far out, and the centre too.", "Densities of states are of both spins, and are converged to about 5%, except beside narrow peaks and in dips. Those at the Fermi level are averaged over about 0.1 eV, so beside a steep edge they take in its tail.", "The rest of the states lies in shells that aren't named, such as most elements' outer s, or in no orbital, as between the atoms. Most metals' empty p shells aren't projected on, so their neighbours' counts and shares take in part of that weight.", "These states are calculated without spin–orbit coupling, which would split Sb 5p.", "The remaining notes are on the crystal's structure and ground state.", "r²SCAN can give a metal moments that are too large, or that the real one lacks, and can choose the wrong order.", "r²SCAN's large moments on Mn made several metals' volumes over 5% too large in our tests."], "structure": {"cell": {"a": 4.346, "c": 21.388}, "sites": [["Mn", "3a", 0, 0, 0], ["Mn", "3a", 0, 0, 0.5], ["Pd", "3a", 0, 0, 0.6249], ["Cu", "3a", 0, 0, 0.1248], ["Sb", "3a", 0, 0, 0.2474], ["Sb", "3a", 0, 0, 0.7513]], "relaxed_in": "r²SCAN", "starting_structure": "a calculated one from the Alexandria database"}, "values": {"filled_shells": {"Mn 3d": {"electrons_per_atom": 5.4, "centre_eV": -3.7, "lower_mark_eV": -5.0, "upper_mark_eV": -2.0}, "Pd 4d": {"electrons_per_atom": 9.4, "centre_eV": -3.99, "lower_mark_eV": -5.4, "upper_mark_eV": -2.2}, "Cu 3d": {"electrons_per_atom": 9.7, "centre_eV": -3.97, "lower_mark_eV": -4.9, "upper_mark_eV": -2.9}, "Sb 5s": {"electrons_per_atom": 1.7, "centre_eV": -10.04, "lower_mark_eV": -11.2, "upper_mark_eV": -4.2}, "Sb 5p": {"electrons_per_atom": 4.0, "centre_eV": -3.66, "lower_mark_eV": -6.1, "upper_mark_eV": -1.0}}, "states_at_the_fermi_level_per_eV_per_atom": 0.19, "mean_states_per_eV_per_atom_in_ranges_from_the_fermi_level": {"−1.5 to 0 eV": 0.34, "−0.3 to 0 eV": 0.21, "0 to 0.3 eV": 0.17, "0 to 1.5 eV": 0.53}, "shares_at_the_fermi_level_percent": {"Sb 5p": 53, "Mn 3d": 16, "Pd 4d": 8, "Cu 3d": 4, "Sb 5s": 3, "the rest": 16}, "states_at_the_fermi_level_per_eV_per_atom_of_its_element": {"Mn 3d": 0.094, "Pd 4d": 0.097, "Cu 3d": 0.042, "Sb 5s": 0.018, "Sb 5p": 0.3}}, "ground_state": {"method": "r²SCAN", "program": "our DFT code", "energy_above_hull_meV_per_atom": 3, "magnetic_order": "ferromagnetic"}, "notes_on_the_results": {"notes": ["Within 1.5 eV of the Fermi level the density of states, per eV and atom and averaged over about 0.1 eV, is highest (1.54) at +1.45 eV. Within 1.5 eV of the Fermi level it is lowest (0.17) at +0.20 eV."]}, "run_times": {"this_property": ["Our DFT code, r²SCAN single point with density of states (6 atoms, 10×10×10 k-mesh, 18×18×18 k-mesh for the density of states, spin-polarised): 67 s on 16 vCPUs (AMD EPYC)."]}}